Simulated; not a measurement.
{"formula": "C2H5Li2NO6S", "space_group": "Pna2_1", "property": "orbital make-up of the electronic states", "method": {"name": "r²SCAN+rVV10, with Löwdin's projections of the states", "program": "our DFT code", "known_error": "In our tests on 61 crystals, our DFT code and VASP agreed within 0.05 eV on a centre and 1 point on a share nine times in ten, but another choice of orbitals often changes a share by 10 to 60% of itself, and typically moves a centre by 0.1 eV, or by 0.3 for an early metal's d and 0.7 for a metal's p."}, "notes": ["Our DFT code projects the states on free atoms' orbitals, made orthogonal by Löwdin's method, and our own script averages over energy, so counts and shares are approximate.", "A shell's centre is the mean energy of the middle 80% of its filled states, over all its element's atoms, and its marks are the means around their 10% and 90% points. Its count includes its share of the bonds, so a formally empty shell has one too.", "What a shell has below the lowest energy that is counted, as in the 2s bands of N, O and F, is left out, so its count can be short.", "Energies are from the valence-band top, and states are counted down to −12 eV. A shell may have gaps between its marks, so its centre is a mean and needn't be a level. Weight in a distant band can pull a mark far out, and the centre too.", "The shares of the highest filled and the lowest empty state are means over any states that are degenerate with them. Those within 0.3 eV can differ, since a flatter band nearby can outweigh that state.", "The rest of the states lies in shells that aren't named, such as most elements' outer s, or in no orbital, as between the atoms. Most metals' empty p shells aren't projected on, so their neighbours' counts and shares take in part of that weight.", "The remaining notes are on the crystal's structure and ground state.", "The gap in r²SCAN+rVV10 is typically 20 to 30% too narrow, by our tests."], "values": {"filled_shells": {"C 2p": {"electrons_per_atom": 2.3, "centre_eV": -4.98, "lower_mark_eV": -8.0, "upper_mark_eV": -1.9}, "O 2p": {"electrons_per_atom": 4.9, "centre_eV": -2.66, "lower_mark_eV": -6.5, "upper_mark_eV": -0.3}, "N 2p": {"electrons_per_atom": 3.8, "centre_eV": -6.96, "lower_mark_eV": -8.3, "upper_mark_eV": -4.0}, "H 1s": {"electrons_per_atom": 0.5, "centre_eV": -5.82, "lower_mark_eV": -8.3, "upper_mark_eV": -3.0}, "S 3p": {"electrons_per_atom": 1.2, "centre_eV": -6.13, "lower_mark_eV": -6.5, "upper_mark_eV": -4.3}}, "shares_within_0.3_eV_of_the_valence_band_top_percent": {"O 2p": 90, "C 2p": 6, "N 2p": 1, "H 1s": 1, "the rest": 2}, "shares_within_0.3_eV_of_the_conduction_band_bottom_percent": {"C 2p": 49, "O 2p": 31, "H 1s": 11, "the rest": 8}, "shares_of_the_highest_filled_state_percent": {"O 2p": 95, "N 2p": 2, "C 2p": 1, "H 1s": 1, "the rest": 2}, "shares_of_the_lowest_empty_state_percent": {"C 2p": 48, "O 2p": 31, "H 1s": 13, "the rest": 8}}, "structure": {"cell": {"a": 16.231, "b": 4.934, "c": 7.566}, "sites": [["Li", "4a", 0.1926, 0.2234, 0], ["Li", "4a", 0.2059, 0.2243, 0.4397], ["C", "4a", 0.0519, 0.7053, 0.6987], ["C", "4a", 0.0926, 0.4315, 0.7245], ["O", "4a", 0.0771, 0.7433, 0.2413], ["O", "4a", 0.0976, 0.3379, 0.8779], ["O", "4a", 0.1186, 0.3203, 0.5859], ["O", "4a", 0.1909, 0.4238, 0.2212], ["O", "4a", 0.1935, 0.8407, 0.0544], ["O", "4a", 0.2095, 0.8473, 0.3744], ["N", "4a", 0.0113, 0.7991, 0.8624], ["H", "4a", 0.015, 0.0127, 0.3423], ["H", "4a", 0.0055, 0.6923, 0.5947], ["H", "4a", 0.0354, 0.3291, 0.4013], ["H", "4a", 0.0521, 0.8076, 0.9657], ["H", "4a", 0.0983, 0.8545, 0.6604], ["S", "4a", 0.1669, 0.7144, 0.2241]], "relaxed_in": "r²SCAN+rVV10", "starting_structure": "a measured one from the Crystallography Open Database"}, "ground_state": {"method": "r²SCAN+rVV10", "program": "our DFT code", "energy_above_hull_meV_per_atom": 57, "magnetic_order": "none"}, "run_times": {"this_property": ["Our DFT code, r²SCAN+rVV10 single point with density of states (68 atoms, 60 k-points, 352-point k-mesh for the density of states): 2.6 min on 16 vCPUs (AMD EPYC)."]}}